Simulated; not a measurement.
{"material": "amorphous Ti₂Y₂O₇ on monolayer MoS₂", "family": "amorphous insulators on monolayer channels", "design": {"channel": "MoS2", "host": "Y", "guest": "Ti", "share": 0.5, "nitrogen": 0}, "what": "one periodic stack of amorphous Ti₂Y₂O₇ and monolayer MoS₂, with two interfaces", "formula": "Mo12Ti20Y20H8O74S24", "method": "A stack is periodic, with one perfect trigonal prismatic sheet of 12 formula units between the two faces of a film of the insulator. The film was melted and quenched alone by the learned potential PET-MAD, with every mass set to 25 u, and four hydrogens on each face, which extra anions balance (two H₂O in an oxide). Restraints kept it within 21 Å, the anions apart, and each hydrogen on an anion near its face. That potential, with D3's dispersion, laid the sheet on the film and set the stack's height. Then r²SCAN+rVV10 relaxed its atoms for up to about eight steps at Γ, and r²SCAN at one other k-point lined up the sheet and the film's middle by the potentials at their atoms. The insulator's edges are medians over 6 cells of the glass alone, which PET-MAD quenched and r²SCAN relaxed. They are from PBE0 with 1/ε∞ of exact exchange, in one snapshot of PET-MAD's zero-point and 300 K vibrations. The sheet is cut from the 2H crystal, as r²SCAN+rVV10 relaxes that. Its edges are the free sheet's in HSE06, each moved as spin–orbit coupling moves r²SCAN's. The code is our DFT code, but for the crystal, the spin–orbit shifts and the glass's ε∞, which are VASP's.", "check_against_measurements": {"summary": "This method failed its check, against 20 barriers for holes by photoemission on MoS₂ and WS₂ of one or more layers. A change of insulator was 1.31 eV off (root mean square), where 0.5 was allowed and predicting no change gives 1.28. The values were 1.0 eV off, and the worst, one each of TiO₂ and ZnO, 2.5 eV. Three changes of channel on silica were 0.95 eV off, against 0.57. Six conduction edges by internal photoemission were from 0.4 eV too low to 1.4 eV too high. These figures are from before hydrogen was tethered to the anions in the melt. The channel's gap, which the barrier for electrons subtracts, is unchecked, as are the density, the permittivity and the bonds.", "properties": {}}, "caveats": ["The barriers rest on the dipoles of the film's faces, which the potential and the assumed amount of hydrogen set, and the standard errors leave that out. The potential feels no long-range field, and nothing keeps a film unpolarised. So a stack's barriers are for the film's middle, between faces whose own can differ by 2 eV. An insulator that is grown on a sheet may meet it quite differently, and its screening of the sheet's gap isn't included.", "A stack has a gap if r²SCAN gives it over 0.3 eV at its one k-point. The others are averaged in, and the mean is unsound if they are the majority.", "By our own rule, a cell is partly crystallised if its cations' strongest Bragg peak is over half a perfect crystal's. Glassy ones have 0.15 to 0.4 of it, and some lie between.", "The hybrid's gaps of these glasses can miss those of real films by about 2 eV either way. Silica's is 9.9 eV against a measured 8.9 (Afanas'ev and Stesmans, 2000).", "The quick quench leaves defects in some films, such as molecules of water, or silicon with under four anions."], "against_photoemission": "This very pair wasn't compared. In the check's TiO₂ on monolayer MoS₂, the barrier for holes is within 0.1 eV of one group's measured value. In the check's TiO₂ on multilayer MoS₂, the barrier for holes is 2.49 eV above one group's measured value. Those two groups' measurements conflict by about 2.5 eV, once the calculated change with thickness is allowed for. This design may miss by another amount.", "this_stack": {"electron_barrier_ev": 2.514, "hole_barrier_ev": 0.618, "r2scan_gap_at_one_k_point_ev": 1.145}, "mean_of_all_stacks": {"electron_barrier_ev": 2.047, "hole_barrier_ev": 1.086, "percent_with_a_gap": 100.0}, "partly_crystallised": false, "strongest_bragg_peak_of_the_cations": 0.21, "closest_pair_across_without_hydrogen": {"atoms": "S–O", "angstrom": 3.04}, "hydrogens_on_no_anion": 0, "oxygens_with_two_or_more_hydrogens": 0, "quench_ps": 13.8, "structure_from_learned_potential": {"lattice_angstrom": [[11.0, 0.0, 0.0], [-5.5, 9.526, 0.0], [0.0, 0.0, 24.669]], "sites_fractional": [["Mo", 0.1662, 0.6522, 0.068], ["S", 0.8324, 0.3187, 0.0057], ["S", 0.8317, 0.3194, 0.1321], ["Mo", 0.3316, 0.9852, 0.0686], ["S", 0.9982, 0.6526, 0.0054], ["S", 0.0009, 0.6539, 0.1301], ["Mo", 0.1636, 0.1514, 0.0693], ["S", 0.8317, 0.8197, 0.0059], ["S", 0.8308, 0.8175, 0.1321], ["Mo", 0.3313, 0.4862, 0.0682], ["S", 0.9975, 0.151, 0.0064], ["S", 0.9987, 0.1528, 0.1327], ["Mo", 0.4979, 0.8182, 0.069], ["S", 0.1643, 0.4846, 0.0053], ["S", 0.166, 0.4865, 0.1314], ["Mo", 0.4985, 0.3192, 0.0674], ["S", 0.1638, 0.9853, 0.0063], ["S", 0.1651, 0.9855, 0.132], ["Mo", 0.6645, 0.6525, 0.0684], ["S", 0.3285, 0.3173, 0.0057], ["S", 0.3328, 0.3203, 0.1309], ["Mo", 0.833, 0.985, 0.0698], ["S", 0.4979, 0.6525, 0.0056], ["S", 0.4976, 0.6517, 0.1315], ["Mo", 0.6668, 0.1528, 0.069], ["S", 0.3322, 0.8194, 0.0056], ["S", 0.3314, 0.8191, 0.1317], ["Mo", 0.8313, 0.4853, 0.0684], ["S", 0.5003, 0.1514, 0.0057], ["S", 0.4996, 0.1544, 0.131], ["Mo", 0.9974, 0.8193, 0.0687], ["S", 0.666, 0.4866, 0.0052], ["S", 0.6625, 0.4847, 0.1307], ["Mo", 0.9987, 0.3186, 0.069], ["S", 0.668, 0.9857, 0.0075], ["S", 0.665, 0.9856, 0.1322], ["Y", 0.4459, 0.6503, 0.6784], ["O", 0.7971, 0.54, 0.659], ["O", 0.802, 0.2102, 0.8277], ["O", 0.0946, 0.8074, 0.7687], ["O", 0.2708, 0.689, 0.8137], ["Ti", 0.528, 0.3573, 0.4731], ["Ti", 0.4667, 0.5694, 0.5519], ["Ti", 0.71, 0.3469, 0.3799], ["O", 0.3234, 0.4322, 0.8178], ["O", 0.2034, 0.1688, 0.5254], ["Ti", 0.938, 0.1664, 0.821], ["O", 0.7995, 0.699, 0.4684], ["O", 0.5478, 0.6969, 0.5032], ["O", 0.8197, 0.9397, 0.4877], ["O", 0.7891, 0.6898, 0.5848], ["Ti", 0.5287, 0.0178, 0.7099], ["O", 0.9161, 0.9525, 0.5898], ["Y", 0.0666, 0.9904, 0.7442], ["O", 0.6833, 0.4475, 0.326], ["O", 0.738, 0.4919, 0.7976], ["Ti", 0.7785, 0.0841, 0.4752], ["O", 0.0547, 0.4516, 0.5318], ["Y", 0.2588, 0.2552, 0.8785], ["O", 0.2332, 0.6193, 0.4582], ["O", 0.8767, 0.9805, 0.7959], ["Y", 0.9028, 0.6399, 0.3125], ["O", 0.3499, 0.6302, 0.5924], ["O", 0.2414, 0.1877, 0.6919], ["O", 0.8405, 0.7567, 0.3647], ["Ti", 0.0456, 0.419, 0.7145], ["O", 0.9912, 0.2101, 0.4734], ["O", 0.5448, 0.4507, 0.5367], ["O", 0.2075, 0.163, 0.7975], ["O", 0.5976, 0.9506, 0.4422], ["Ti", 0.656, 0.4816, 0.609], ["Y", 0.1528, 0.0851, 0.6113], ["Ti", 0.2314, 0.6338, 0.5393], ["O", 0.0395, 0.2048, 0.88], ["Y", 0.696, 0.7874, 0.4186], ["O", 0.1477, 0.0099, 0.4191], ["O", 0.641, 0.9778, 0.7558], ["O", 0.3954, 0.9683, 0.8122], ["O", 0.5743, 0.7139, 0.7597], ["O", 0.3222, 0.0985, 0.8999], ["Y", 0.662, 0.0628, 0.3583], ["O", 0.8339, 0.5206, 0.2346], ["O", 0.0744, 0.5929, 0.6845], ["O", 0.454, 0.9242, 0.3222], ["O", 0.8348, 0.7713, 0.7256], ["O", 0.5877, 0.7135, 0.8682], ["O", 0.4565, 0.3885, 0.7408], ["O", 0.6868, 0.8365, 0.6606], ["Y", 0.2982, 0.0131, 0.3452], ["O", 0.8271, 0.0137, 0.3816], ["Ti", 0.8511, 0.816, 0.6452], ["Ti", 0.4007, 0.8119, 0.4477], ["O", 0.5408, 0.1874, 0.3773], ["O", 0.6947, 0.4233, 0.445], ["O", 0.3084, 0.0135, 0.5886], ["O", 0.6254, 0.0777, 0.648], ["Y", 0.9073, 0.6138, 0.7367], ["Y", 0.0569, 0.1335, 0.3922], ["O", 0.4258, 0.4082, 0.4281], ["O", 0.0513, 0.276, 0.7631], ["O", 0.5293, 0.9602, 0.8965], ["Ti", 0.8684, 0.8155, 0.5245], ["O", 0.0506, 0.8756, 0.6591], ["Y", 0.6502, 0.3119, 0.259], ["Y", 0.5631, 0.5344, 0.814], ["Y", 0.2273, 0.8301, 0.6505], ["O", 0.9174, 0.0191, 0.6913], ["Y", 0.4986, 0.8195, 0.821], ["Ti", 0.2567, 0.3338, 0.7567], ["O", 0.1094, 0.8095, 0.3337], ["O", 0.4066, 0.8278, 0.6926], ["O", 0.7926, 0.2345, 0.4254], ["O", 0.5978, 0.2541, 0.856], ["Y", 0.9435, 0.4845, 0.605], ["Y", 0.8362, 0.0947, 0.6244], ["O", 0.9335, 0.5348, 0.387], ["O", 0.0422, 0.8464, 0.5116], ["O", 0.2954, 0.456, 0.5116], ["O", 0.7373, 0.1172, 0.5423], ["Ti", 0.4626, 0.0848, 0.8731], ["O", 0.4885, 0.4174, 0.8922], ["Y", 0.2644, 0.9989, 0.4963], ["O", 0.363, 0.8324, 0.5181], ["O", 0.421, 0.1533, 0.2647], ["Ti", 0.2147, 0.8101, 0.8205], ["O", 0.4769, 0.1808, 0.4968], ["Y", 0.5573, 0.1569, 0.5761], ["O", 0.5313, 0.5535, 0.6243], ["Y", 0.0054, 0.7712, 0.4189], ["O", 0.307, 0.8926, 0.4227], ["O", 0.9338, 0.3177, 0.6592], ["O", 0.7603, 0.2554, 0.3125], ["O", 0.0661, 0.2328, 0.5948], ["O", 0.1688, 0.3856, 0.3984], ["O", 0.1877, 0.1427, 0.3233], ["O", 0.5953, 0.2185, 0.7417], ["Ti", 0.7269, 0.3145, 0.7956], ["Y", 0.0068, 0.4236, 0.4399], ["Ti", 0.7466, 0.884, 0.7374], ["O", 0.9124, 0.4217, 0.7612], ["O", 0.151, 0.8031, 0.8895], ["O", 0.1308, 0.6878, 0.5798], ["Ti", 0.3338, 0.5082, 0.4308], ["O", 0.5153, 0.2934, 0.6373], ["Ti", 0.4347, 0.2332, 0.7025], ["O", 0.3639, 0.0361, 0.7011], ["O", 0.4512, 0.6824, 0.4004], ["O", 0.2441, 0.4685, 0.7089], ["Ti", 0.1265, 0.2807, 0.5279], ["O", 0.729, 0.3828, 0.5718], ["H", 0.4018, 0.8256, 0.3145], ["H", 0.3585, 0.1199, 0.2342], ["H", 0.8871, 0.547, 0.2015], ["H", 0.2385, 0.2147, 0.2969], ["H", 0.1652, 0.8911, 0.9041], ["H", 0.5437, 0.375, 0.9022], ["H", 0.5941, 0.9763, 0.9258], ["H", 0.5728, 0.6888, 0.9061]]}, "structure_after_r2scan": {"lattice_angstrom": [[11.0, 0.0, 0.0], [-5.5, 9.526, 0.0], [0.0, 0.0, 24.669]], "sites_fractional": [["Mo", 0.1627, 0.6202, 0.0648], ["S", 0.8289, 0.2863, 0.0021], ["S", 0.8278, 0.287, 0.1293], ["Mo", 0.3281, 0.9528, 0.0652], ["S", 0.9946, 0.62, 0.0019], ["S", 0.9969, 0.6199, 0.1276], ["Mo", 0.1604, 0.1195, 0.0667], ["S", 0.8283, 0.787, 0.0027], ["S", 0.8277, 0.7844, 0.1298], ["Mo", 0.3277, 0.4535, 0.0657], ["S", 0.9935, 0.1184, 0.0033], ["S", 0.995, 0.1206, 0.1302], ["Mo", 0.4946, 0.7869, 0.0661], ["S", 0.1607, 0.452, 0.0019], ["S", 0.1618, 0.4541, 0.1288], ["Mo", 0.494, 0.2862, 0.0643], ["S", 0.1596, 0.9533, 0.0034], ["S", 0.162, 0.9527, 0.1294], ["Mo", 0.6611, 0.6195, 0.0657], ["S", 0.3246, 0.2856, 0.0026], ["S", 0.3292, 0.2873, 0.1288], ["Mo", 0.829, 0.9527, 0.0672], ["S", 0.4947, 0.6205, 0.0026], ["S", 0.4945, 0.6198, 0.1291], ["Mo", 0.6625, 0.1204, 0.0658], ["S", 0.3292, 0.7868, 0.0017], ["S", 0.3277, 0.7866, 0.1288], ["Mo", 0.8277, 0.4525, 0.0654], ["S", 0.4962, 0.1196, 0.0019], ["S", 0.4949, 0.1207, 0.1282], ["Mo", 0.9944, 0.7862, 0.066], ["S", 0.6623, 0.4541, 0.0017], ["S", 0.6586, 0.4504, 0.1281], ["Mo", 0.9947, 0.2863, 0.066], ["S", 0.6644, 0.953, 0.0038], ["S", 0.6611, 0.9536, 0.1297], ["Y", 0.4471, 0.6606, 0.6795], ["O", 0.7968, 0.5555, 0.6602], ["O", 0.8033, 0.2202, 0.8297], ["O", 0.0893, 0.816, 0.7728], ["O", 0.2676, 0.6949, 0.8133], ["Ti", 0.534, 0.3699, 0.475], ["Ti", 0.4642, 0.5777, 0.5524], ["Ti", 0.7178, 0.3611, 0.3835], ["O", 0.3255, 0.444, 0.8177], ["O", 0.2023, 0.1742, 0.5253], ["Ti", 0.9409, 0.179, 0.8224], ["O", 0.7985, 0.7089, 0.4687], ["O", 0.5383, 0.7018, 0.5014], ["O", 0.8203, 0.9488, 0.4884], ["O", 0.7879, 0.6983, 0.5848], ["Ti", 0.5297, 0.0274, 0.7108], ["O", 0.9167, 0.9593, 0.5912], ["Y", 0.0653, 0.9995, 0.7455], ["O", 0.687, 0.4641, 0.331], ["O", 0.7382, 0.4998, 0.7992], ["Ti", 0.7799, 0.0944, 0.4761], ["O", 0.0559, 0.4647, 0.5324], ["Y", 0.2614, 0.2672, 0.8776], ["O", 0.2388, 0.6303, 0.4594], ["O", 0.8786, 0.9938, 0.797], ["Y", 0.9054, 0.6499, 0.3128], ["O", 0.3496, 0.6403, 0.593], ["O", 0.24, 0.1953, 0.6929], ["O", 0.8439, 0.7659, 0.3649], ["Ti", 0.0458, 0.4294, 0.7141], ["O", 0.9921, 0.2194, 0.4742], ["O", 0.546, 0.4617, 0.5385], ["O", 0.2077, 0.1737, 0.7982], ["O", 0.6011, 0.9627, 0.4426], ["Ti", 0.654, 0.4903, 0.6102], ["Y", 0.1529, 0.0924, 0.6118], ["Ti", 0.2332, 0.6479, 0.5402], ["O", 0.0434, 0.2182, 0.8819], ["Y", 0.6988, 0.7983, 0.418], ["O", 0.1502, 0.0173, 0.4196], ["O", 0.6394, 0.9857, 0.7573], ["O", 0.3905, 0.974, 0.8135], ["O", 0.5722, 0.7224, 0.76], ["O", 0.32, 0.1073, 0.9018], ["Y", 0.6675, 0.077, 0.3588], ["O", 0.8222, 0.5258, 0.2345], ["O", 0.0737, 0.6035, 0.6856], ["O", 0.4589, 0.9377, 0.3225], ["O", 0.8337, 0.7809, 0.7278], ["O", 0.5847, 0.7213, 0.8688], ["O", 0.4565, 0.3979, 0.7414], ["O", 0.6875, 0.8441, 0.6613], ["Y", 0.2988, 0.0203, 0.3461], ["O", 0.8297, 0.0244, 0.3822], ["Ti", 0.8485, 0.8205, 0.646], ["Ti", 0.4043, 0.8223, 0.4483], ["O", 0.5467, 0.2024, 0.3769], ["O", 0.7033, 0.4321, 0.4497], ["O", 0.3094, 0.0223, 0.5898], ["O", 0.6277, 0.0886, 0.6491], ["Y", 0.907, 0.6229, 0.7379], ["Y", 0.0596, 0.1413, 0.3943], ["O", 0.4372, 0.4252, 0.4289], ["O", 0.0526, 0.2884, 0.7642], ["O", 0.5336, 0.9683, 0.8964], ["Ti", 0.8699, 0.8253, 0.5249], ["O", 0.0502, 0.8847, 0.6615], ["Y", 0.6418, 0.3235, 0.2665], ["Y", 0.5643, 0.5454, 0.8132], ["Y", 0.228, 0.84, 0.6517], ["O", 0.9154, 0.0294, 0.6929], ["Y", 0.4961, 0.8254, 0.8204], ["Ti", 0.2569, 0.3444, 0.7564], ["O", 0.1117, 0.8173, 0.3344], ["O", 0.4075, 0.8374, 0.6933], ["O", 0.7969, 0.2459, 0.426], ["O", 0.5931, 0.2578, 0.857], ["Y", 0.9441, 0.4962, 0.6049], ["Y", 0.8371, 0.1042, 0.6247], ["O", 0.9366, 0.5448, 0.3886], ["O", 0.043, 0.8542, 0.5117], ["O", 0.2956, 0.4613, 0.5123], ["O", 0.7376, 0.1263, 0.5432], ["Ti", 0.459, 0.0897, 0.8745], ["O", 0.4933, 0.4282, 0.8926], ["Y", 0.2664, 0.0067, 0.4969], ["O", 0.3648, 0.8451, 0.519], ["O", 0.4175, 0.1588, 0.2647], ["Ti", 0.2121, 0.8158, 0.8225], ["O", 0.4768, 0.1918, 0.4984], ["Y", 0.5573, 0.1651, 0.5773], ["O", 0.5291, 0.562, 0.6252], ["Y", 0.0065, 0.7791, 0.4197], ["O", 0.3104, 0.903, 0.4232], ["O", 0.9361, 0.3293, 0.6583], ["O", 0.7654, 0.2717, 0.3139], ["O", 0.0677, 0.24, 0.5956], ["O", 0.1758, 0.3954, 0.401], ["O", 0.189, 0.1513, 0.3246], ["O", 0.5954, 0.2278, 0.7427], ["Ti", 0.7269, 0.3233, 0.7962], ["Y", 0.0132, 0.4347, 0.441], ["Ti", 0.7496, 0.8965, 0.7378], ["O", 0.9081, 0.4268, 0.7602], ["O", 0.1638, 0.8143, 0.8942], ["O", 0.131, 0.7004, 0.5806], ["Ti", 0.3421, 0.5219, 0.4321], ["O", 0.5129, 0.302, 0.6382], ["Ti", 0.4332, 0.2412, 0.7034], ["O", 0.3635, 0.0442, 0.7032], ["O", 0.4548, 0.696, 0.3997], ["O", 0.2435, 0.4771, 0.7086], ["Ti", 0.1278, 0.2876, 0.5285], ["O", 0.7282, 0.391, 0.574], ["H", 0.4108, 0.8369, 0.3202], ["H", 0.3552, 0.1245, 0.2341], ["H", 0.8804, 0.5433, 0.203], ["H", 0.2361, 0.2206, 0.297], ["H", 0.1739, 0.9029, 0.9064], ["H", 0.547, 0.381, 0.8976], ["H", 0.6204, 0.0032, 0.9162], ["H", 0.5673, 0.6919, 0.9061]]}, "definitions": "The barrier for holes is the channel's valence edge less the insulator's, and that for electrons is the insulator's conduction edge less the channel's. By our own rule, the glass's valence edge passes over one filled level for every 20 anions, which in oxides usually puts it 0.2 to 0.7 eV under the highest, and with nitrogen can put it further. Its conduction edge passes over up to as many empty levels that are spread over fewer than ten atoms.", "run_times": ["r²SCAN and HSE06 on the channel in our DFT code, 2 runs (3 to 12 atoms): 8 to 30 s each on 16 vCPUs (AMD EPYC, Intel Xeon).", "melt, quench and vibrations of the glass with PET-MAD, 6 runs (99 atoms): 2,020 to 2,360 s each on 4 vCPUs (AMD EPYC).", "r²SCAN relaxation of the glass in our DFT code, 6 runs (99 atoms): 101 to 805 s each on 16 vCPUs (AMD EPYC, Intel Xeon).", "levels of the glass in our DFT code, once with HSE06 and twice with dielectric-dependent PBE0, 6 runs (99 atoms): 215 to 1,195 s each on 16 vCPUs (AMD EPYC, Intel Xeon).", "melt and quench of the film with PET-MAD, 16 runs (122 atoms): 1,054 to 2,323 s each on 4 vCPUs (AMD EPYC, Intel Xeon).", "relaxation of the sheet on the film with PET-MAD and D3, 16 runs (158 atoms): 390 to 633 s each on 4 vCPUs (AMD EPYC, Intel Xeon).", "r²SCAN+rVV10 relaxation of the stack in our DFT code, 16 runs (158 atoms): 59 to 191 s each on 16 vCPUs (AMD EPYC, Intel Xeon)."]}